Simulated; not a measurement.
{"formula": "Cs2CuBr5", "space_group": "I4mm", "property": "orbital make-up of the electronic states", "method": {"name": "r²SCAN+rVV10, with Löwdin's projections of the states", "program": "our DFT code", "known_error": "In our tests on 61 crystals, our DFT code and VASP agreed within 0.05 eV on a centre and 1 point on a share nine times in ten, but another choice of orbitals often changes a share by 10 to 60% of itself, and typically moves a centre by 0.1 eV, or by 0.3 for an early metal's d and 0.7 for a metal's p."}, "notes": ["Our DFT code projects the states on free atoms' orbitals, made orthogonal by Löwdin's method, and our own script averages over energy, so counts and shares are approximate.", "A shell's centre is the mean energy of the middle 80% of its filled states, over all its element's atoms, and its marks are the means around their 10% and 90% points. Its count includes its share of the bonds, so a formally empty shell has one too.", "Energies are from the valence-band top, and states are counted down to −12 eV, or −17 for Cs 5p and Br 4p. A shell may have gaps between its marks, so its centre is a mean and needn't be a level. Weight in a distant band can pull a mark far out, and the centre too.", "The shares of the highest filled and the lowest empty state are means over any states that are degenerate with them. Those within 0.3 eV can differ, since a flatter band nearby can outweigh that state.", "The rest of the states lies in shells that aren't named, such as most elements' outer s, or in no orbital, as between the atoms. Most metals' empty p shells aren't projected on, so their neighbours' counts and shares take in part of that weight.", "The empty d shell of Cs isn't projected on, so the other atoms' shares take in part of that weight.", "These states are calculated without spin–orbit coupling, which would split Br 4p and Cs 5p."], "caution": "The crystal's structure or ground state is in some doubt; see the notes after the results.", "values": {"filled_shells": {"Cs 5p": {"electrons_per_atom": 6.0, "centre_eV": -6.94, "lower_mark_eV": -7.0, "upper_mark_eV": -6.7}, "Cu 3d": {"electrons_per_atom": 9.4, "centre_eV": -2.74, "lower_mark_eV": -3.9, "upper_mark_eV": -1.1}, "Br 4p": {"electrons_per_atom": 5.5, "centre_eV": -1.75, "lower_mark_eV": -3.7, "upper_mark_eV": -0.5}}, "shares_within_0.3_eV_of_the_valence_band_top_percent": {"Br 4p": 84, "Cu 3d": 14, "the rest": 2}, "shares_within_0.3_eV_of_the_conduction_band_bottom_percent": {"Br 4p": 75, "Cu 3d": 24, "the rest": 2}, "shares_of_the_highest_filled_state_percent": {"Br 4p": 81, "Cu 3d": 16, "the rest": 2}, "shares_of_the_lowest_empty_state_percent": {"Br 4p": 75, "Cu 3d": 23, "the rest": 2}}, "structure": {"cell": {"a": 7.478, "c": 10.148}, "sites": [["Cs", "4b", 0, 0.5, 0], ["Cu", "2a", 0, 0, 0.2201], ["Br", "2a", 0, 0, 0.9507], ["Br", "8c", 0.223, 0.223, 0.252]], "relaxed_in": "r²SCAN+rVV10", "starting_structure": "a calculated one from the Alexandria database"}, "ground_state": {"method": "r²SCAN+rVV10", "program": "our DFT code", "energy_above_hull_meV_per_atom": 40, "magnetic_order": "none"}, "notes_on_the_results": {"notes": ["The highest energy at which Cs 5p holds most of the states is −6.82 eV, and the next band begins 2.10 eV above that.", "The remaining notes are on the crystal's structure and ground state.", "In r²SCAN+rVV10, a gap as narrow as this crystal's is often half the real one, or less."]}, "run_times": {"this_property": ["Our DFT code, r²SCAN+rVV10 single point with density of states (8 atoms, 6×6×6 k-mesh, 11×11×11 k-mesh for the density of states): 28 s on 16 vCPUs (AMD EPYC)."]}}